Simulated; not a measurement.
{"formula": "RhIrSe6", "space_group": "P-1", "property": "orbital make-up of the electronic states", "method": {"name": "r²SCAN, with Löwdin's projections of the states", "program": "our DFT code", "known_error": "In our tests on 61 crystals, our DFT code and VASP agreed within 0.05 eV on a centre and 1 point on a share nine times in ten, but another choice of orbitals often changes a share by 10 to 60% of itself, and typically moves a centre by 0.1 eV, or by 0.3 for an early metal's d and 0.7 for a metal's p."}, "notes": ["Our DFT code projects the states on free atoms' orbitals, made orthogonal by Löwdin's method, and our own script averages over energy, so counts and shares are approximate.", "A shell's centre is the mean energy of the middle 80% of its filled states, over all its element's atoms, and its marks are the means around their 10% and 90% points. Its count includes its share of the bonds, so a formally empty shell has one too.", "Energies are from the Fermi level, and states are counted down to −12 eV, or −17 for Se 4p. A shell may have gaps between its marks, so its centre is a mean and needn't be a level. Weight in a distant band can pull a mark far out, and the centre too.", "Densities of states are of both spins, and are converged to about 5%, except beside narrow peaks and in dips. Those at the Fermi level are averaged over about 0.1 eV, so beside a steep edge they take in its tail.", "The rest of the states lies in shells that aren't named, such as most elements' outer s, or in no orbital, as between the atoms. Most metals' empty p shells aren't projected on, so their neighbours' counts and shares take in part of that weight.", "These states are calculated without spin–orbit coupling, which would split Ir 5d and Se 4p."], "caution": "The crystal's structure or ground state is in some doubt; see the notes after the results.", "values": {"filled_shells": {"Rh 4d": {"electrons_per_atom": 8.0, "centre_eV": -3.13, "lower_mark_eV": -5.6, "upper_mark_eV": -1.4}, "Ir 5d": {"electrons_per_atom": 7.7, "centre_eV": -3.31, "lower_mark_eV": -5.9, "upper_mark_eV": -1.3}, "Se 4p": {"electrons_per_atom": 4.1, "centre_eV": -3.92, "lower_mark_eV": -6.8, "upper_mark_eV": -1.0}}, "states_at_the_fermi_level_per_eV_per_atom": 0.015, "mean_states_per_eV_per_atom_in_ranges_from_the_fermi_level": {"−1.5 to 0 eV": 0.54, "−0.3 to 0 eV": 0.13, "0 to 0.3 eV": 0.031, "0 to 1.5 eV": 0.4}, "shares_at_the_fermi_level_percent": {"Se 4p": 61, "Ir 5d": 20, "Rh 4d": 13, "the rest": 6}, "states_at_the_fermi_level_per_eV_per_atom_of_its_element": {"Rh 4d": 0.015, "Ir 5d": 0.023, "Se 4p": 0.012}}, "structure": {"cell": {"a": 5.959, "b": 6.031, "c": 6.073, "alpha": 118.5, "beta": 114.47, "gamma": 93.54}, "sites": [["Rh", "1a", 0, 0, 0], ["Ir", "1e", 0.5, 0.5, 0], ["Se", "2i", 0.1849, 0.6953, 0.1337], ["Se", "2i", 0.2975, 0.4221, 0.5028], ["Se", "2i", 0.3089, 0.0374, 0.8403]], "relaxed_in": "r²SCAN", "starting_structure": "a calculated one from the Alexandria database"}, "ground_state": {"method": "r²SCAN", "program": "our DFT code", "energy_above_hull_meV_per_atom": 67, "magnetic_order": "none"}, "notes_on_the_results": {"notes": ["Within 1.5 eV of the Fermi level the density of states, per eV and atom and averaged over about 0.1 eV, is highest (0.81) at −1.45 eV. Within 1.5 eV of the Fermi level it is lowest (0.011) at +0.05 eV.", "The remaining notes are on the crystal's structure and ground state.", "The ground state's bands, in r²SCAN, touch or overlap only slightly, and that functional can close a real gap."]}, "run_times": {"this_property": ["Our DFT code, r²SCAN single point with density of states (8 atoms, 392 k-points, 2,366-point k-mesh for the density of states): 60 s on 16 vCPUs (AMD EPYC)."]}}